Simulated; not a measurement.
{"formula": "Ba2SrS3", "space_group": "Immm", "property": "spin–orbit splittings at the band edges", "method": {"name": "r²SCAN with spin–orbit coupling", "program": "dft", "known_error": "In our tests on 11 semiconductors with no atom heavier than tellurium, r²SCAN's split-off energies were typically 5% under the measured ones (in Carrier and Wei, arXiv:cond-mat/0403409), while its gaps are usually too narrow, and its spin splittings have had only one test against measurement (Sakano et al., arXiv:1205.3005)."}, "notes": ["The bands, and so the gap, were made self-consistent with spin–orbit coupling, with no atom moved.", "The crystal has an inversion, which with time reversal keeps every level twofold, so no band's spins are split.", "Coordinates of k are in the reciprocal axes of the conventional cell.", "The remaining notes are on the crystal's structure and ground state.", "The gap in r²SCAN+rVV10 is typically 20 to 30% too narrow, by our tests."], "caution": "The crystal's structure or ground state is in some doubt; see the notes after the results.", "structure": {"cell": {"a": 4.422, "b": 6.285, "c": 13.319}, "sites": [["Ba", "4i", 0, 0, 0.3328], ["Sr", "2a", 0, 0, 0], ["S", "2d", 0.5, 0, 0.5], ["S", "4j", 0.5, 0, 0.1579]], "relaxed_in": "r²SCAN+rVV10", "starting_structure": "a calculated one from the Alexandria database"}, "values": {"r²SCAN_gap_without_the_coupling_eV": 2.62, "r²SCAN_gap_with_the_coupling_eV": 2.58, "valence_top_at": "Γ", "conduction_bottom_at": "zone-boundary point k = (0, 0, 1)", "valence_split_off_energy_eV": 0.13, "valence_spin_splitting_meV": 0, "valence_spin_splitting_coefficient_α_eV_Å": 0, "conduction_spin_splitting_meV": 0, "conduction_spin_splitting_coefficient_α_eV_Å": 0}, "ground_state": {"method": "r²SCAN+rVV10", "program": "dft", "energy_above_hull_meV_per_atom": 17, "magnetic_order": "none"}, "notes_on_the_results": {"notes": ["Without the coupling, the valence edge at Γ has three levels within 13 meV. With it, the second pair of levels there lies 9.6 meV lower than the first, and the third 134 meV lower. That fits one threefold level which the crystal field has split, with a split-off energy of 129 meV, though the levels' orbitals weren't examined.", "Without the coupling, the conduction edge isn't a threefold level that lies clear of the other bands, so it gets no split-off energy.", "The remaining notes are on the crystal's structure and ground state.", "Another structure of this formula, one from OQMD in space group P-3m1, lies 5 meV per atom below the crystal."]}, "run_times": {"this_property": ["r²SCAN single point, 2 runs (6 atoms): 6 s (48 k-points) and 9 s (192 k-points) on 4 vCPUs (AMD EPYC).", "r²SCAN single point with band energies, 2 runs (6 atoms, 48 k-points): 10 s (bands at 78 k-points) and 10 s (bands at 32 k-points) on 4 vCPUs (AMD EPYC).", "r²SCAN+SOC single point with band energies (6 atoms, 48 k-points, with a search for the band edges over many further k-points): 11 s on 16 vCPUs (AMD EPYC).", "Together these used 5.3 vCPU-minutes."]}}